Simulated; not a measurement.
{"formula": "Sr3Ca7Ga4", "space_group": "C2/m", "property": "magnetic ground state among collinear orders", "method": {"name": "r²SCAN", "program": "dft", "known_error": "On metals with no moment on V to Ni or in an f shell in our tests, it told rightly whether a magnet has a net moment or is an antiferromagnet in 4 of 7, gave moments to 7 of 18 that have no magnetic order, and made weak magnets' moments several times too large. Its competing phases and elements may have used any of our builds. Put on one zero, their energies agreed within 0.13 meV per atom in nine of ten, but about one magnetic run in fifty ended in another state."}, "notes": ["The moments are spins alone, and a site's is that within a sphere whose radius is about 0.4 of its atom's shortest bond.", "A label such as Sr2 counts that element's sites, in the structure's order.", "The polarisation is averaged over about 0.1 eV."], "caution": "Some of these results are doubtful; see the notes after them.", "structure": {"cell": {"a": 18.475, "b": 5.265, "c": 12.217, "beta": 127.47}, "sites": [["Sr", "2a", 0, 0, 0], ["Sr", "4i", 0.307, 0, 0.2885], ["Ca", "2c", 0, 0, 0.5], ["Ca", "4i", 0.1698, 0, 0.4097], ["Ca", "4i", 0.3063, 0, 0.9649], ["Ca", "4i", 0.4869, 0, 0.7232], ["Ga", "4i", 0.0983, 0, 0.824], ["Ga", "4i", 0.3197, 0, 0.7248]], "relaxed_in": "r²SCAN", "starting_structure": "a calculated one from the Alexandria database"}, "values": {"magnetic_order": "ferrimagnetic", "kind_of_order_is_decided_in_this_method": true, "net_moment_μB_per_formula_unit": 0.06, "magnetisation_T": 0.001, "site_moments_μB": {"Sr2": 0.04, "Ca1": 0.06, "Ga1": -0.03, "Ga2": -0.18}, "spin_polarisation_at_fermi_level_percent": 71, "list_of_orders": [{"order": "parallel spins on Ga2", "energy_meV_per_magnetic_atom": 0}, {"order": "spins opposed in all of the Ga2–Ga2 pairs at 5.92 Å and all at 8.94 Å", "energy_meV_per_magnetic_atom": 6.2}, {"order": "parallel spins (no moment on Ga)", "energy_meV_per_magnetic_atom": 12.5}, {"order": "spins opposed in none of the Ga2–Ga2 pairs at 5.92 Å and all at 8.94 Å", "energy_meV_per_magnetic_atom": 36}]}, "ground_state": {"method": "r²SCAN", "program": "dft", "energy_above_hull_meV_per_atom": 59}, "notes_on_the_results": {"notes": ["By their coarse meshes of k-points, the list's energies can be several meV off.", "The sites' moments are largely cancelled by an opposed spin that is spread over the other atoms and between them. DFT often gives a metal weak moments that the real one lacks, so this one's may not be real.", "This is the lowest state found from 11 collinear starts. The list's distances and energies, per magnetic atom, are from rougher runs with fewer k-points, on the structure relaxed from parallel spins. With the two compared states relaxed and with the full k-points, the best other state whose large spins aren't parallel lies 5.6 meV per magnetic atom higher. The list leaves out further states, from +40 up. The atoms that count as magnetic here are half of the Ga."]}}